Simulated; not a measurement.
{"title": "The residual resistivity of Ta (bcc) with Ga on sites of Ta, 3.0 for each 100 of all its sites", "composition, at.%": {"Ta": 97.0, "Ga": 3.0}, "the perfect crystal": "Ta (bcc), Im-3m (229)", "series": ["The residual resistivity of Ta (bcc) with Ga on sites of Ta", "The residual resistivity of Ta (bcc) with defects, about 3 for each 100 of all the crystal's sites", "The residual resistivity of metals with Ga on sites of the host, about 3 for each 100 of all the crystal's sites"], "method": "The Kubo–Greenwood formula, summed by our own script on the levels and velocities of plane-wave PAW DFT in VASP 6.6.1, in r²SCAN, PBEsol and LDA, all on structures that PBEsol relaxed at 400 eV on 2×2×2 k-points. Each method has one self-consistent run on each cell, on 8 other inequivalent k-points, at 400 eV, with a Gaussian smearing of 0.1 eV and the PBE PAW datasets Ga and Ta. The runs have no spin, and no moments were tried. A periodic cell conducts perfectly by itself, so each one's conductivity, as a mean over directions, was summed with an added scattering rate η of 0.1 to 0.5 eV (a Lorentzian's half width), and fitted to 1/(ρ + aη) + cη. The result is the cells' mean ρ, and the extrapolation is our own. The atoms are at rest, so it leaves out phonons, as well as grain boundaries, surfaces, spin–orbit coupling and localisation beyond the cell.", "structures found by": "Three supercells of different shapes each had 200 Ta sites. In each, 6 random Ta atoms were replaced by Ga. Each cell was shaken and relaxed on the learned potential PET-MAD, and PBEsol then relaxed its atoms and its cell. The disorder is frozen in, and wasn't annealed. We didn't calculate whether the crystal would hold so much, or would hold it in this form, so a real film may instead have other defects, clusters or a second phase.", "our tests": "We compared about 680 of our results with about 3 defects for each 100 sites, in PBEsol, with the dilute limit by another method and program, which they needn't match exactly. In hosts with ample carriers, about 530 defects with no spin gave a median of 0.99 times that limit, with four fifths between 0.78 and 1.22 times, and all between 0.3 and 2.5. Another 70 weak scatterers, whose limit is under 5 µΩ·cm, gave 0.8 to 2.3 times, and 34 that were run with spin 0.2 to 1.9. In semimetals and other hosts with few carriers, 46 gave 0.1 to 3.3 times. That leaves out the cases that we call unresolved and ten whose guests lay in another place, and no larger amount was compared. The functionals share these errors, so their spread is no bound on them.", "lab check": "This method narrowly passed its lab check on crystals. r²SCAN (or PBEsol, for three with moments) was off by a factor of 1.32 on average, where our limit for passing is 1.35, against the measured residual resistivities of 21 crystals with 2 to 26% of vacancies or solutes. It gave 0.6 to 1.3 times the measured value, but 3.5 times for one nitride whose perfect crystal is unstable. It put in the right order all ten pairs that differ only in amount, and whose measured values differ by over 20%. None had interstitials or exchanged atoms, and none was of NiAl, TiN, Ru, Mo, Rh or Ir.", "results": {"r²SCAN": {"the residual resistivity, in µΩ·cm": 16.5, "the same from each cell alone, µΩ·cm": [16.3, 18.1, 15.0], "the same from η of 0.2 to 0.6 eV, µΩ·cm": 17.0, "the same for the perfect crystal, which should give zero, µΩ·cm": 0.0, "states at the Fermi level, per eV and atom": 1.1, "the perfect crystal's states there": 1.2}, "PBEsol": {"the residual resistivity, in µΩ·cm": 16.4, "the same from each cell alone, µΩ·cm": [16.7, 18.0, 14.4], "the same from η of 0.2 to 0.6 eV, µΩ·cm": 16.8, "the same for the perfect crystal, which should give zero, µΩ·cm": 0.0, "states at the Fermi level, per eV and atom": 1.2, "the perfect crystal's states there": 1.3}, "LDA": {"the residual resistivity, in µΩ·cm": 16.4, "the same from each cell alone, µΩ·cm": [17.1, 17.9, 14.1], "the same from η of 0.2 to 0.6 eV, µΩ·cm": 16.9, "the same for the perfect crystal, which should give zero, µΩ·cm": 0.0, "states at the Fermi level, per eV and atom": 1.2, "the perfect crystal's states there": 1.3}}, "the methods' range, as % of their mean": 1, "the resistivity over the number of defects for each 100 of all the sites, µΩ·cm": {"r²SCAN": 5.5, "PBEsol": 5.5, "LDA": 5.5}, "each element's rough share of the states at the Fermi level within the atoms' spheres, in r²SCAN, %": {"Ta": 100, "Ga": 0}, "the relaxed cells, in PBEsol": {"density, g/cm³": 16.9, "the perfect crystal's density, g/cm³": 17.1, "swelling over the perfect crystal with as many sites, % by volume (unsure by 0.5 points or more)": -0.4, "the largest principal strain of any cell against the perfect crystal, at equal volumes, % (unsure by up to 2 points)": 0.2, "rms move of the atoms from their sites, Å": 0.02, "shortest and typical distance from an atom of the first element to the nearest of the second, Å": {"Ga–Ga": [2.94, 4.73], "Ga–Ta": [2.81, 2.83], "Ta–Ta": [2.78, 2.82]}}, "the first cell": {"vectors, Å": [[-3.269, -6.534, -13.072], [3.256, -13.074, 6.542], [-14.713, -1.648, 4.909]], "atoms, Å": [["Ga", -8.19, -11.43, -4.91], ["Ga", -9.81, -16.35, 0.01], ["Ga", -4.92, -11.44, 1.64], ["Ga", -13.07, -6.55, 3.26], ["Ga", -9.87, -3.34, 3.34], ["Ga", -8.15, -1.62, 1.62], ["Ta", -9.82, -19.62, -3.25], ["Ta", -8.19, -18.0, -4.87], ["Ta", -6.56, -16.35, -6.54], ["Ta", -6.54, -19.62, -3.25], ["Ta", -4.92, -17.98, -4.91], ["Ta", -3.28, -16.35, -6.53], ["Ta", -1.64, -14.71, -8.16], ["Ta", -1.64, -17.98, -4.9], ["Ta", -14.72, -14.72, -4.89], ["Ta", -13.07, -13.09, -6.51], ["Ta", -14.71, -17.99, -1.62], ["Ta", -13.09, -16.36, -3.26], ["Ta", -11.44, -14.72, -4.88], ["Ta", -9.82, -13.1, -6.54], ["Ta", -8.19, -11.45, -8.16], ["Ta", -6.55, -9.8, -9.8], ["Ta", -4.9, -8.17, -11.43], ["Ta", -13.09, -19.62, 0.02], ["Ta", -11.46, -18.01, -1.64], ["Ta", -9.81, -16.34, -3.27], ["Ta", -8.18, -14.7, -4.88], ["Ta", -6.54, -13.09, -6.56], ["Ta", -4.92, -11.44, -8.17], ["Ta", -3.27, -9.81, -9.8], ["Ta", -8.17, -18.01, -1.65], ["Ta", -6.56, -16.34, -3.27], ["Ta", -4.92, -14.71, -4.9], ["Ta", -3.29, -13.07, -6.53], ["Ta", -1.64, -11.44, -8.14], ["Ta", -4.92, -17.96, -1.63], ["Ta", -3.28, -16.34, -3.27], ["Ta", -1.66, -14.7, -4.89], ["Ta", 0.0, -16.34, -3.27], ["Ta", -16.35, -9.82, -6.52], ["Ta", -14.71, -8.16, -8.15], ["Ta", -14.72, -11.45, -4.9], ["Ta", -13.06, -9.82, -6.52], ["Ta", -11.45, -8.16, -8.18], ["Ta", -14.7, -14.72, -1.61], ["Ta", -13.08, -13.08, -3.26], ["Ta", -11.44, -11.45, -4.91], ["Ta", -9.84, -9.8, -6.57], ["Ta", -8.2, -8.18, -8.17], ["Ta", -6.55, -6.54, -9.81], ["Ta", -13.07, -16.36, 0.01], ["Ta", -11.46, -14.71, -1.63], ["Ta", -9.83, -13.09, -3.25], ["Ta", -6.54, -9.79, -6.55], ["Ta", -4.91, -8.17, -8.18], ["Ta", -3.27, -6.54, -9.8], ["Ta", -11.46, -18.0, 1.66], ["Ta", -8.18, -14.71, -1.66], ["Ta", -6.53, -13.07, -3.25], ["Ta", -4.92, -11.44, -4.91], ["Ta", -3.29, -9.81, -6.52], ["Ta", -16.34, -9.81, -3.25], ["Ta", -8.17, -18.0, 1.65], ["Ta", -6.56, -16.33, 0.0], ["Ta", -4.92, -14.72, -1.63], ["Ta", -3.3, -13.07, -3.25], ["Ta", -1.63, -11.44, -4.89], ["Ta", -3.28, -16.33, 0.0], ["Ta", -1.64, -14.71, -1.64], ["Ta", 0.01, -13.08, -3.26], ["Ta", -0.01, -16.34, 0.01], ["Ta", -14.7, -8.18, -4.91], ["Ta", -13.08, -6.55, -6.55], ["Ta", -14.71, -11.45, -1.62], ["Ta", -13.07, -9.82, -3.25], ["Ta", -11.45, -8.18, -4.91], ["Ta", -9.81, -6.54, -6.54], ["Ta", -13.08, -13.08, 0.01], ["Ta", -11.44, -11.46, -1.62], ["Ta", -9.83, -9.8, -3.25], ["Ta", -8.18, -8.18, -4.9], ["Ta", -6.55, -6.55, -6.54], ["Ta", -4.91, -4.9, -8.17], ["Ta", -13.08, -16.36, 3.29], ["Ta", -11.45, -14.7, 1.66], ["Ta", -9.8, -13.07, 0.0], ["Ta", -8.18, -11.45, -1.63], ["Ta", -6.53, -9.81, -3.24], ["Ta", -4.91, -8.17, -4.9], ["Ta", -3.27, -6.53, -6.54], ["Ta", -9.81, -16.35, 3.27], ["Ta", -8.16, -14.7, 1.65], ["Ta", -6.57, -13.08, -0.02], ["Ta", -4.91, -11.44, -1.63], ["Ta", -3.29, -9.81, -3.26], ["Ta", -1.66, -8.18, -4.9], ["Ta", -6.55, -16.34, 3.27], ["Ta", -4.93, -14.7, 1.62], ["Ta", -3.27, -13.08, -0.01], ["Ta", -1.64, -11.44, -1.63], ["Ta", -14.71, -11.44, 1.66], ["Ta", -1.65, -14.71, 1.64], ["Ta", -0.02, -13.07, 0.01], ["Ta", 1.62, -14.7, 1.64], ["Ta", -16.35, -6.56, -3.26], ["Ta", -14.7, -8.18, -1.62], ["Ta", -13.07, -6.54, -3.28], ["Ta", -13.08, -9.81, 0.02], ["Ta", -11.45, -8.17, -1.6], ["Ta", -9.8, -6.56, -3.26], ["Ta", -8.19, -4.9, -4.91], ["Ta", -13.09, -13.09, 3.29], ["Ta", -11.46, -11.45, 1.65], ["Ta", -9.79, -9.8, 0.0], ["Ta", -8.19, -8.16, -1.63], ["Ta", -6.56, -6.54, -3.28], ["Ta", -4.91, -4.9, -4.9], ["Ta", -11.44, -14.73, 4.9], ["Ta", -9.8, -13.08, 3.27], ["Ta", -8.18, -11.45, 1.65], ["Ta", -6.57, -9.79, -0.01], ["Ta", -4.91, -8.16, -1.62], ["Ta", -3.27, -6.53, -3.26], ["Ta", -1.63, -4.9, -4.9], ["Ta", -9.8, -16.35, 6.57], ["Ta", -8.18, -14.73, 4.92], ["Ta", -6.55, -13.08, 3.3], ["Ta", -3.27, -9.79, -0.01], ["Ta", -1.64, -8.17, -1.64], ["Ta", -4.92, -14.71, 4.91], ["Ta", -3.29, -13.09, 3.29], ["Ta", -1.65, -11.44, 1.64], ["Ta", -0.01, -9.8, 0.0], ["Ta", -1.65, -14.72, 4.91], ["Ta", -0.02, -13.08, 3.27], ["Ta", -13.06, -13.1, 6.55], ["Ta", -14.7, -4.92, -1.62], ["Ta", -14.74, -8.2, 1.64], ["Ta", -13.09, -6.56, 0.01], ["Ta", -11.45, -4.92, -1.64], ["Ta", -13.08, -9.82, 3.28], ["Ta", -11.42, -8.18, 1.63], ["Ta", -9.82, -6.52, 0.01], ["Ta", -8.18, -4.9, -1.62], ["Ta", -6.55, -3.26, -3.27], ["Ta", -11.45, -11.45, 4.91], ["Ta", -9.81, -9.83, 3.28], ["Ta", -8.19, -8.16, 1.65], ["Ta", -6.55, -6.54, 0.0], ["Ta", -4.93, -4.91, -1.65], ["Ta", -3.26, -3.27, -3.27], ["Ta", -11.43, -14.74, 8.19], ["Ta", -9.8, -13.08, 6.54], ["Ta", -8.18, -11.44, 4.91], ["Ta", -6.57, -9.79, 3.29], ["Ta", -4.92, -8.17, 1.63], ["Ta", -3.27, -6.54, 0.0], ["Ta", -1.64, -4.9, -1.63], ["Ta", -8.17, -14.73, 8.19], ["Ta", -6.56, -13.08, 6.54], ["Ta", -4.92, -11.44, 4.91], ["Ta", -3.27, -9.79, 3.28], ["Ta", -1.66, -8.18, 1.64], ["Ta", -0.02, -6.55, 0.01], ["Ta", -3.27, -13.05, 6.5], ["Ta", -1.64, -11.43, 4.9], ["Ta", -0.02, -9.81, 3.27], ["Ta", -0.02, -13.08, 6.54], ["Ta", 1.63, -11.45, 4.91], ["Ta", -14.71, -4.9, 1.64], ["Ta", -11.43, -4.9, 1.6], ["Ta", -9.8, -3.27, 0.0], ["Ta", -13.08, -9.83, 6.54], ["Ta", -11.44, -8.18, 4.92], ["Ta", -9.85, -6.52, 3.28], ["Ta", -8.19, -4.91, 1.65], ["Ta", -6.55, -3.29, 0.0], ["Ta", -11.44, -11.46, 8.18], ["Ta", -9.8, -9.83, 6.56], ["Ta", -8.21, -8.17, 4.91], ["Ta", -6.54, -6.53, 3.28], ["Ta", -4.93, -4.88, 1.62], ["Ta", -3.28, -3.27, 0.0], ["Ta", -1.64, -1.64, -1.64], ["Ta", -9.81, -13.09, 9.81], ["Ta", -8.17, -11.47, 8.19], ["Ta", -6.54, -9.82, 6.52], ["Ta", -4.92, -8.18, 4.9], ["Ta", -3.29, -6.54, 3.28], ["Ta", -1.64, -4.9, 1.64], ["Ta", 0.01, -3.26, 0.01], ["Ta", -1.62, -8.17, 4.91], ["Ta", 0.0, -6.54, 3.26], ["Ta", -13.04, -3.31, 3.29], ["Ta", -13.1, -6.57, 6.57], ["Ta", -11.48, -4.95, 4.99], ["Ta", -8.17, -4.93, 4.91], ["Ta", -6.54, -3.29, 3.29], ["Ta", -4.92, -1.64, 1.63], ["Ta", -14.69, -1.67, 4.91]]}, "run_times": ["relaxations with the learned potential PET-MAD, and not DFT, 4 runs (200 atoms): 19 to 104 s each on 4 vCPUs (AMD EPYC, Intel Xeon).", "PBEsol relaxation, in VASP, 8 runs (200 atoms): 259 to 3,603 s each on 32 vCPUs (AMD EPYC, Intel Xeon).", "r²SCAN single point with optical matrix elements, in VASP, 6 runs (200 atoms): 1,955 to 10,292 s each on 32 vCPUs (AMD EPYC, Intel Xeon).", "PBEsol single point with optical matrix elements, in VASP, 6 runs (200 atoms): 925 to 2,897 s each on 32 vCPUs (AMD EPYC, Intel Xeon).", "LDA single point with optical matrix elements, in VASP, 6 runs (200 atoms): 1,363 to 2,673 s each on 32 vCPUs (AMD EPYC, Intel Xeon)."]}